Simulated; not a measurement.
{"formula": "MgAlO(PO4)", "space_group": "P2_1/c", "property": "refractive index and optical absorption", "method": {"name": "r²SCAN by independent particles, moved to HSE06's gap, without excitons, local fields, phonons or spin–orbit coupling", "program": "dft", "known_error": "In our tests on 54 crystals with direct gaps over 1.2 eV, it missed the refractive index measured below the gap by 3% on average, while Abbe numbers were about a quarter too high, and absorption near the edge was often only half the measured."}, "notes": ["The onsets share the error of HSE06's gap. In our tests on 19 crystals other than halides to which it gave over 6 eV, HSE06 missed the measured gap, mostly an edge of absorption, by 0.65 eV on average, and was usually too narrow.", "The remaining notes are on the crystal's structure and ground state.", "The gap in r²SCAN is typically 20 to 30% too narrow, by our tests."], "structure": {"cell": {"a": 7.111, "b": 10.342, "c": 5.454, "beta": 98.51}, "sites": [["Mg", "4e", 0.0154, 0.1421, 0.1162], ["Al", "4e", 0.36, 0.1747, 0.5573], ["P", "4e", 0.2188, 0.5983, 0.9327], ["O", "4e", 0.0857, 0.6846, 0.0599], ["O", "4e", 0.1107, 0.5457, 0.688], ["O", "4e", 0.2688, 0.2191, 0.2554], ["O", "4e", 0.2853, 0.015, 0.6069], ["O", "4e", 0.3914, 0.6768, 0.8819]], "relaxed_in": "r²SCAN", "starting_structure": "a calculated one from the Materials Project"}, "values": {"refractive_index_at_long_wavelengths": 1.54, "electronic_permittivity": 2.36, "refractive_index_at_589_nm": 1.55, "birefringence_at_long_wavelengths": 0.004, "birefringence_at_589_nm": 0.004, "abbe_number": 84, "onset_of_direct_absorption_at_1_per_μm_eV": 7.9, "onset_above_band_gap_eV": 0.87, "onset_of_direct_absorption_at_10_per_μm_eV": 8.73, "direct_absorption_at_589_nm_per_μm": 0, "efficiency_of_an_ideal_solar_cell_0.5_μm_thick_by_direct_absorption_percent": 0.0}, "ground_state": {"method": "r²SCAN", "program": "dft", "energy_above_hull_meV_per_atom": 0, "magnetic_order": "none"}, "notes_on_the_results": {"notes": ["Every transition is moved up by 1.15 eV, which makes the least direct gap 7.11 eV, as in HSE06. The band gap in HSE06 is 7.03 eV, and without phonons nothing is absorbed between the two.", "The transition across r²SCAN's least direct gap, at Γ, is forbidden or nearly so: its Kane energy 2|p|²/m is under 0.01 eV. The first transition at that point whose mean Kane energy is 1 eV or more lies 1.20 eV higher.", "Direct absorption that is under 1 per μm, but can still matter in a thick piece, begins at the least direct gap of 7.11 eV.", "Some polarisation reaches 1 per μm at 7.81 eV, and at 8.15 eV all of them do, a spread of 0.35 eV. The first polarisation lies along b and the last nearly perpendicular to the bc plane, 90° apart.", "Up to 14 eV, the mean ε₂, smoothed, has a peak of 2.9 at 12.1 eV."]}, "run_times": {"this_property": ["HSE06 single point with band energies (32 atoms, 20 k-points, bands at 2 k-points): 32 s on 16 vCPUs (AMD EPYC).", "r²SCAN single point with independent-particle optics (32 atoms, 40 k-points, 95 empty bands): 8.2 min on 4 vCPUs (AMD EPYC).", "r²SCAN single point with independent-particle optics (32 atoms, 40 k-points, 1 k-point for the optics, 62 empty bands): 12 s on 16 vCPUs (AMD EPYC).", "Together these used 44 vCPU-minutes."]}}